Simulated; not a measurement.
{"formula": "RbYNiCl6", "space_group": "P312", "property": "effective masses", "method": {"name": "r²SCAN+U+rVV10 without spin–orbit coupling or phonons, as the bare bands' conductivity masses, averaged over each edge's carriers at 300 K", "program": "The DFT code and BoltzTraP2 26.3.1"}, "notes": ["A carrier's mass is the harmonic mean over directions.", "The distance to the next band is the least at one k-point, among the states within 0.1 eV of the edge.", "A density-of-states mass is that of one band with both spins which would hold as many carriers.", "The moments are held in their order, which a real crystal may have lost at 300 K. Another order, even of nearly the same energy, can halve or double a heavy mass.", "These masses can depend strongly on the U, and with the same U two codes differed by a quarter in one of our tests. Real carriers in such a crystal may hop as small polarons, which are left out.", "Coordinates of k are in the reciprocal axes of the conventional cell.", "The remaining notes are on the crystal's structure and ground state.", "In our tests on five chlorides and bromides, the gap in r²SCAN with a U was up to 1.5 eV too narrow.", "r²SCAN+U+rVV10 can choose the wrong magnetic order, or give one to a crystal that really has none."], "caution": "Some of these results are doubtful; see the notes after them.", "structure": {"cell": {"a": 6.553, "c": 7.191}, "sites": [["Rb", "1a", 0, 0, 0], ["Y", "1d", "1/3", "2/3", 0.5], ["Ni", "1f", "2/3", "1/3", 0.5], ["Cl", "6l", 0.3786, 0.0241, 0.3004]], "relaxed_in": "r²SCAN+U+rVV10 (U = 2.4 eV on Ni)", "starting_structure": "a calculated one from the Alexandria database"}, "values": {"electron_mass_mₑ": 26, "electron_masses_by_direction_mₑ": {"in the ab plane": 26, "along c": 24}, "electron_density_of_states_mass_mₑ": 11, "effective_density_of_conduction_states_at_300_K_per_cm3": 9.4e+20, "conduction_bottom_at": "near k = (0.33, 0.33, 0.32)", "distance_to_the_next_conduction_band_of_its_spin_eV": 0.0, "distance_to_the_conduction_bottom_of_the_other_spin_eV": 1.59, "hole_mass_mₑ": 9.2, "hole_masses_by_direction_mₑ": {"in the ab plane": 7.3, "along c": 20}, "hole_density_of_states_mass_mₑ": 7.4, "effective_density_of_valence_states_at_300_K_per_cm3": 5e+20, "valence_top_at": "near k = (0, 0, 0.17)", "distance_to_the_next_valence_band_of_its_spin_eV": 0.0, "distance_to_the_valence_top_of_the_other_spin_eV": 0.26}, "ground_state": {"method": "r²SCAN+U+rVV10", "program": "dft", "energy_above_hull_meV_per_atom": 50, "magnetic_order": "ferromagnetic", "kind_of_order_is_decided_in_this_method": false}, "notes_on_the_results": {"notes": ["The remaining notes are on the crystal's structure and ground state.", "The magnetic order is undecided, since the lowest states are too close to rank with confidence."], "on_the_method": {"known_error": "We have no test on magnets or on bands as narrow as its electrons' and holes', whose masses depend strongly on the functional and the U, and whose real carriers often hop as small polarons."}}, "run_times": {"this_property": ["r²SCAN+U+rVV10 single point with band energies, 5 runs (9 atoms, 192 k-points, spin-polarised): from 13 s (bands at 2 k-points) to 82 s (bands at 320 k-points) on 16 vCPUs (Intel Xeon), summing to 3.7 min.", "BoltzTraP2, band interpolation and Boltzmann transport (9 atoms, 10 bands, 166 irreducible k-points): 6 s on 4 vCPUs (AMD EPYC).", "Together these used 59 vCPU-minutes."]}}